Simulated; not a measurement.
{"formula": "Ni2Mn3W(PO4)6", "space_group": "P1", "property": "magnetic ground state among collinear orders", "method": {"name": "r²SCAN+U (U = 2.4 eV on Ni, 1.7 eV on Mn and 3 eV on W)", "program": "dft", "known_error": "On oxides and halides with a U in our tests, it told rightly whether a magnet has a net moment or is an antiferromagnet in 158 of 184, missed measured ordered moments by 0.3 μB on average, and gave an order to 10 of 11 that really have none. Its competing phases and elements may have used any of our builds. Put on one zero, their energies agreed within 0.13 meV per atom in nine of ten, but about one magnetic run in fifty ended in another state."}, "notes": ["The moments are spins alone, and a site's is that within a sphere whose radius is about 0.4 of its atom's shortest bond.", "A label such as Ni2 counts that element's sites, in the structure's order.", "The values with spin–orbit coupling rest on a further run, with no atom moved and the spins started along c. All the others leave it out.", "In our tests on oxides, the gap in r²SCAN with a U missed measured ones by 0.5 eV on average, and was about as often too wide as too narrow.", "With a U, an order of the d orbitals can distort a crystal far more than it really does."], "caution": "Some of these results are doubtful; see the notes after them.", "structure": {"cell": {"a": 8.397, "b": 8.408, "c": 8.567, "alpha": 61.15, "beta": 61.31, "gamma": 61.51}, "sites": [["Ni", "1a", 0, 0, 0], ["Ni", "1a", 0.4965, 0.509, 0.5091], ["Mn", "1a", 0.1368, 0.1466, 0.1424], ["Mn", "1a", 0.6486, 0.644, 0.6436], ["Mn", "1a", 0.856, 0.8568, 0.855], ["W", "1a", 0.3558, 0.3542, 0.3562], ["P", "1a", 0.0473, 0.7578, 0.4511], ["P", "1a", 0.2498, 0.5464, 0.9512], ["P", "1a", 0.4508, 0.0374, 0.7523], ["P", "1a", 0.5387, 0.9504, 0.2456], ["P", "1a", 0.7571, 0.45, 0.0489], ["P", "1a", 0.9405, 0.2531, 0.5522], ["O", "1a", 0.0372, 0.8039, 0.6034], ["O", "1a", 0.0622, 0.9138, 0.2549], ["O", "1a", 0.1004, 0.7379, 0.9608], ["O", "1a", 0.1098, 0.338, 0.4751], ["O", "1a", 0.182, 0.3885, 0.9949], ["O", "1a", 0.2527, 0.5908, 0.4162], ["O", "1a", 0.2544, 0.0469, 0.9015], ["O", "1a", 0.3335, 0.4756, 0.1157], ["O", "1a", 0.3818, 0.0074, 0.1718], ["O", "1a", 0.4101, 0.5624, 0.759], ["O", "1a", 0.416, 0.2446, 0.5879], ["O", "1a", 0.4672, 0.1128, 0.3355], ["O", "1a", 0.5088, 0.8859, 0.6691], ["O", "1a", 0.5478, 0.7577, 0.4025], ["O", "1a", 0.5925, 0.4102, 0.2522], ["O", "1a", 0.6022, 0.028, 0.8029], ["O", "1a", 0.6842, 0.494, 0.8991], ["O", "1a", 0.7315, 0.9631, 0.1015], ["O", "1a", 0.7479, 0.4209, 0.5681], ["O", "1a", 0.8063, 0.6024, 0.0408], ["O", "1a", 0.8929, 0.6837, 0.4951], ["O", "1a", 0.9161, 0.2512, 0.0632], ["O", "1a", 0.9515, 0.1075, 0.7426], ["O", "1a", 0.9732, 0.188, 0.4025]], "relaxed_in": "r²SCAN+U (U = 2.4 eV on Ni, 1.7 eV on Mn and 3 eV on W)", "starting_structure": "a calculated one from the Materials Project"}, "values": {"magnetic_order": "ferrimagnetic", "kind_of_order_is_decided_in_this_method": false, "net_moment_μB_per_formula_unit": 9.0, "magnetisation_T": 0.24, "site_moments_μB": {"Ni2": -1.73, "Ni1": -1.75, "Mn2": 3.3, "Mn3": 4.13, "Mn1": 3.34, "O17": 0.03, "O2": -0.03, "O22": -0.04, "O19": -0.05}, "with_spin_orbit": {"sizes_of_spin_moments_μB": {"Ni": 1.74, "Mn": {"from": 3.3, "to": 4.13}}, "net_spin_moment_μB_per_formula_unit": 9.0}, "without_it_on_the_same_k_points": {"sizes_of_spin_moments_μB": {"Ni": 1.74, "Mn": {"from": 3.31, "to": 4.13}}, "net_spin_moment_μB_per_formula_unit": 9.0}, "list_of_orders": [{"order": "the ground state's order (spins opposed in all of the Mn2–Ni2 pairs at 2.88 Å, all of the Mn1–Ni1 pairs at 2.91 Å, all of the Mn3–Ni1 pairs at 2.96 Å and none of the Mn2–Mn3 pairs at 4.32 Å)", "energy_meV_per_magnetic_atom": -0.7}, {"order": "spins opposed in none of the Mn2–Ni2 pairs at 2.88 Å, all of the Mn1–Ni1 pairs at 2.91 Å, all of the Mn3–Ni1 pairs at 2.96 Å and none of the Mn2–Mn3 pairs at 4.32 Å", "energy_meV_per_magnetic_atom": -0.3}, {"order": "spins opposed in all of the Mn2–Ni2 pairs at 2.88 Å, none of the Mn1–Ni1 pairs at 2.91 Å, none of the Mn3–Ni1 pairs at 2.96 Å and none of the Mn2–Mn3 pairs at 4.32 Å", "energy_meV_per_magnetic_atom": -0.2}, {"order": "parallel spins", "energy_meV_per_magnetic_atom": 0}]}, "ground_state": {"method": "r²SCAN+U", "program": "dft", "energy_above_hull_meV_per_atom": 73}, "notes_on_the_results": {"notes": ["By their coarse meshes of k-points, the list's energies can be several meV off.", "The lowest orders that were compared lie within 1 meV per magnetic atom of each other, so in this method the crystal would order only below about 10 K, if at all, unless other pairs of spins couple more strongly.", "The crystal's relaxation began in space group R3 with 36 atoms in the primitive cell, and didn't keep that symmetry.", "The magnetic order is undecided, since the lowest states are too close to rank with confidence. One of them has a net moment of 13.0 μB per formula unit, and the values are for another. Spins are opposed in all of the Mn2–Ni2 pairs at 2.88 Å and in all of the Mn1–Ni1 pairs at 2.91 Å.", "This is the lowest state found from 42 collinear starts. The list's distances and energies, per Ni or Mn atom, are from rougher runs with fewer k-points, on the structure relaxed from parallel spins. With the two compared states relaxed and with the full k-points, this state lies 0.7 meV per Ni or Mn atom below parallel spins. In the rougher runs, an opposed order at +1.6 meV per Ni or Mn atom has a gap in r²SCAN+U that is 0.14 eV wider than parallel spins'. The list leaves out further states, from −0.1 up.", "The electrons with a U may settle in several states, and this is the lowest that a search found in this cell. The orbitals with a U have less symmetry than the starting structure, and the atoms were free to follow.", "The ground state's band edges weren't searched for again with spin–orbit coupling, so its gap with that may be too wide."]}}